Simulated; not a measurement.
{"film": "amorphous In–Ga–Zn oxide (In:Ga:Zn = 2:1:1)", "defect": "an oxygen vacancy", "series": "Oxygen vacancies in amorphous In–Ga–Zn oxide (In:Ga:Zn = 2:1:1), from site to site", "method": "Plane-wave PAW DFT in our DFT code, at the one k-point (¼, ¼, ¼) and at the film's own fixed lattice. r²SCAN found the structures, with the middle of a smooth cutoff at 330 eV in the searches and then at 540 eV. HSE06, DD-PBE0 and HISS are single points at those structures, at 510 eV. DD-PBE0 has 1/ε∞ = 0.267 of exact exchange, by the film's calculated ε∞, and HISS is a double range-separated hybrid. An even number of electrons was relaxed without spin, and then tested for a lower magnetic state in r²SCAN, but in the hybrids only at saddles with a narrow gap. \"HSE06, relaxed\" is no single point, but has each structure converged again in HSE06. At each charge DFT relaxed starting structures about the site, and for a full shell that stayed there a learned potential proposed more. The lowest form at the site was taken, which needn't be the lowest in the cell. Where hops were searched, it then settled, step by step, into any lower minimum that it reaches with its electrons kept, either over less than 0.2 eV or, if that minimum is no hop away, by a way no higher than its lowest hop. Values are for the settled form unless they say otherwise. A vacancy lies at that O site of the perfect film which is left over when all O are matched to those by the least movement, so it can move while trapped electrons stay on some of the same metals. An ionised one often settles at another site, and its main level then includes that move. Annealing, which wasn't done, would let an ionised one find lower sites and the glass close up further about it, and so raise its levels. A formation energy has the Fermi level at the conduction edge, counts O from ½O₂ and H from ½H₂ at rest, and has Kumagai and Oba's correction for a charge's images. A level (q/q′) is the Fermi level at which those charges tie. Levels are counted from the same method's conduction edge in the perfect cell, with its atoms at rest, so a negative one is in the gap and a positive one in the band. That edge is at Γ, from a 2×2×2 mesh. Electrons that spread over more than a quarter of the atoms are the band's, and give no value. Atoms' shares and charges, lengths and harmonic wavenumbers are r²SCAN's. A free energy adds the ideal gas and three modes for each atom that comes or goes, and no other change in the film's vibrations or edges. To see whether the glass itself had relaxed, each full shell's form was undone, with any missing O put back in the best of up to 25 holes. A form one hop away wasn't, and may include such a gain. It's the end of one of the lowest few hops, and others may end lower. In, Ga and Zn count as bonded to O within 2.65, 2.35 and 2.5 Å, and to H within 2.45, 2.2 and 2.25. A bond to O is broken or made if it passes that by 0.15 Å on both sides. Coordinates are in Å from the O, the vacant site, the H or the middle of two H.", "film's_making": "The film is modelled by 8 cubic, periodic and stoichiometric cells of 171 atoms, with no surface and no hydrogen of their own. A learned potential cooled each from a melt, at 10 K/ps from 1,900 to 700 K, at no pressure. r²SCAN relaxed the cells to zero pressure, though a cube keeps a shear stress of about 1 GPa, and aged them: it put a vacancy (neutral, and +2) or a proton at each O, or a hydride beside each metal atom, relaxed, undid that and relaxed again, and kept any form that was over 0.04 eV lower with no O–O or metal–metal bond. A wider search can still find lower ones. A sputtered or ALD film isn't made so, and its structure may differ.", "known_errors": "At 34 sites r²SCAN's search was repeated with twice the effort and another seed. Of their 60 forms, 49 kept their energy within 0.05 eV. Seven came out lower, by up to 0.4 eV (about 30% of r²SCAN's gap), and four higher, by up to 0.75. Forms in five compositions were relaxed again in cells eight times as large, in r²SCAN at the lower cutoff and with no new search. Some bare vacancies then gave their electrons to the band, and fell by 0.4 to 1.5 eV (30% of r²SCAN's gap or more), so the small cell can hold forms that a film wouldn't. They were all three neutral ones whose filled level lay within 0.3 eV of the conduction edge, three of 13 from there to 0.7, and seven of nine at +1 within 0.6, but none of 13 deeper forms. With electrons kept at the defect, 39 levels moved by 0.05 eV (root mean square; 4% of that gap), and 81 formation energies by 0.06, but 20 others, in which more than five atoms move over 0.5 Å, by 0.18 (15%). At the same structures, 16 r²SCAN levels differed in VASP by 0.04 eV, and 40 formation energies by 0.07 (root mean squares; 3 and 5% of the gap). From each method's conduction edge, 29 levels lay on average 0.57 eV higher in r²SCAN than in the RPA with G₀W₀'s edge, and 0.40 higher in HSE06 (19 and 14% of G₀W₀'s gap). DD-PBE0's and HISS's differed from the RPA's by 2 and 5% of it (root mean squares), though their gaps are 17% wider. Where the ionised vacancy barely stays at its site, how far it settles depends on the search. ", "lab_check": "We found no measured thermodynamic level or formation energy of this defect in an amorphous film, so those and their trends with composition are unchecked. In crystalline ZnO, each method makes the vacancy deep, with no stable +1 charge, as is observed. Its filled level's depth there was 32% (1.0 eV) less than its absorption peak's energy in HSE06, which misses our bar of 0.8 eV, and 9 to 11% less in DD-PBE0 and HISS. With no bar set, 53 neutral vacancies' filled levels in amorphous InGaZnO₄ were compared with the mean optical depths of states in two sorts of transistor, which were put down to vacancies only by comparison with DFT. On average HSE06's were 17 and 31% too shallow, DD-PBE0's 36 and 13% too deep, and HISS's within 15%. HSE06's gap of amorphous InGaZnO₄ is 21% under measured ones, and DD-PBE0's and HISS's are 8 to 9% over.", "cell": {"atoms": "In36 Ga18 Zn18 O99", "side_Å": 13.11, "film's_density_g/cm³": 6.1}, "site": "cell 7, site 90 (InGa2), an O that was chosen at random, apart from its cell's others", "that_O_in_the_perfect_film": {"its_metals_(and_how_many_O_each_has)": "Ga at 1.86 Å (4 O), Ga at 1.90 Å (4 O), In at 2.05 Å (5 O)", "Bader_charge_e": -1.3, "electron's_potential_energy_over_the_mean_at_O_eV": -0.27, "atoms_within_3.5_Å_xyz": "O 0.00 0.00 0.00; Ga -1.24 0.05 1.39; Ga 0.60 -1.58 -0.86; In 1.25 1.53 -0.54; O 1.39 -2.37 0.61; O -2.78 -0.48 0.40; O -1.34 2.39 -0.80; O 1.18 -0.90 -2.46; O -0.71 -1.17 2.59; O -0.84 -2.56 -1.41; O -1.63 1.79 1.95; O 2.89 1.08 0.81; Zn -2.87 1.26 -0.78; Zn -2.56 -1.54 -1.42; O -2.52 0.12 -2.27"}, "cell's_gap_eV": {"r²SCAN": 1.35, "HSE06": 2.47, "DD-PBE0": 3.33, "HISS": 3.39, "HSE06, relaxed": 2.51}, "calculated_static_permittivity_in_the_correction": 13.8, "charges": [{"charge": "+2", "starting_structures": "27, of which 2 went to another place or bonding", "film's_change": {"furthest_move": "Ga by 0.80 Å", "move_over_0.5_Å": "2 Ga, 1 O and 1 In", "bonds_made": "1 In–O and 2 Ga–O"}, "atoms_within_3.5_Å_xyz": "In 1.22 1.40 -0.70; O -0.94 1.97 -0.74; O 1.10 -0.66 -2.22; Ga -1.74 -0.04 1.89; Ga 0.88 -2.23 -1.25; O -0.41 -1.02 2.51; O 1.39 -2.31 0.51; O -2.74 -0.56 0.38; O 2.75 0.95 0.73; Zn -2.74 1.18 -0.76; O -1.75 1.82 2.01; O -0.87 -2.70 -1.57; Zn -2.53 -1.61 -1.49; O -2.48 0.08 -2.29", "formation_energy_eV": {"r²SCAN": 2.97, "HSE06": 3.28, "DD-PBE0": 4.07, "HISS": 4.56, "HSE06, relaxed": 3.32}, "of_which_the_images'_correction_in_r²SCAN_eV": 0.36}, {"charge": "+1", "starting_structures": "5, of which 5 gave electrons to the conduction band", "no_form": "r²SCAN found none here, and the hybrids weren't tried."}, {"charge": "0", "starting_structures": "31, of which 4 gave electrons to the conduction band", "trapped_electrons": {"of_the_highest_filled_level": "In with 3 O has 20% (and gains 0.69 e), Ga with 3 O has 16% (and gains 0.47 e)", "closest_of_those_metals": "In–Ga at 2.71 Å, against 3.48 in the perfect film"}, "film's_change": {"furthest_move": "Ga by 0.90 Å", "move_over_0.5_Å": "1 Ga, 2 O, 2 In and 1 Zn", "bonds_broken": "1 In–O and 1 Zn–O", "bonds_made": "1 In–O, 1 Ga–O and 1 Zn–O"}, "atoms_within_3.5_Å_xyz": "In 1.10 1.00 -0.13; Ga -1.02 0.14 1.31; O -2.62 -0.47 0.37; O -1.21 2.26 -0.83; O 1.39 -2.33 0.50; Ga 0.88 -2.35 -1.27; O 1.15 -0.94 -2.41; O -0.61 -1.13 2.54; O -1.64 1.82 1.95; Zn -2.84 1.26 -0.81; O 2.96 0.89 0.94; Zn -2.48 -1.57 -1.43; O -0.88 -2.74 -1.58; O 2.61 1.36 -1.69; O -2.53 0.09 -2.28; O 1.06 3.24 0.59", "trapped_electrons'_Kohn–Sham_level_eV": {"r²SCAN": -0.84, "HSE06": -1.49, "DD-PBE0": -2.28, "HISS": -2.06, "HSE06, relaxed": -1.59}, "formation_energy_eV": {"r²SCAN": 3.51, "HSE06": 3.32, "DD-PBE0": 3.37, "HISS": 3.81, "HSE06, relaxed": 3.31}}], "level_(+2/0)_from_the_conduction_edge_eV": {"r²SCAN": 0.27, "HSE06": 0.02, "DD-PBE0": -0.35, "HISS": -0.37, "HSE06, relaxed": 0.0}, "stable_charge_at_the_conduction_edge,_before_any_hop": {"r²SCAN": "+2", "HSE06": "+2", "DD-PBE0": "0", "HISS": "0", "HSE06, relaxed": "0"}, "those_methods_agree_on_it": false, "note_on_the_runs": "A run of rough relaxations has up to four, with the time of all and the steps of the longest.", "run_times": ["rough r²SCAN relaxations of a search, in our DFT code, 33 runs (170 to 171 atoms): 77 to 881 s each on 8 vCPUs (AMD EPYC).", "relaxations with a learned potential, and not DFT, 2 runs (170 atoms): 4 to 8 s each on one shared H100.", "r²SCAN relaxation and single point, in our DFT code, 2 runs (170 atoms): 233 to 256 s each on 8 vCPUs (AMD EPYC).", "single points in HSE06, DD-PBE0, HISS, with the search for lower states, in our DFT code, 3 runs (170 to 171 atoms): 38 to 52 s each on one H200.", "HSE06 relaxation and single point, in our DFT code (170 atoms): 26 s on one H100.", "rough r²SCAN relaxations of a search, in our DFT code, 2 runs (170 atoms): 298 to 475 s each on 4 vCPUs (AMD EPYC, Intel Xeon).", "HSE06 relaxation and single point, in our DFT code, 2 runs (170 to 171 atoms): 22 to 23 s each on one H200.", "the molecule O₂ in each method, in our DFT code (2 atoms): 291 s on 8 vCPUs (AMD EPYC).", "r²SCAN force constants by finite differences, in our DFT code (171 atoms): 239 s on 8 vCPUs (AMD EPYC).", "r²SCAN relaxation and single point, in our DFT code (171 atoms): 12 s on one H200.", "single points in r²SCAN, HSE06, DD-PBE0, HISS, with the search for lower states, in our DFT code (171 atoms): 121 s on one H200.", "single points in HSE06, with the search for lower states, in our DFT code (171 atoms): 41 s on one H200."]}